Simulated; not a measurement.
{"formula": "CaCu8P4", "space_group": "I4/m", "property": "optical response and colour of a metal", "method": {"name": "r²SCAN", "program": "dft", "known_error": "In our tests on 21 metals, its reflectance near 633 nm missed the measured one by 4 percentage points in the median, but by 19 to 28 in copper, TiN and AuAl₂, and in an earlier test by 38 in VN."}, "notes": ["The spectrum is that of independent particles, without local fields or spin–orbit coupling. The free electrons' damping isn't calculated, but taken as 0.1 eV. The transitions between bands are smeared by 0.1 eV, and their lifetimes, which would smooth peaks and dips, are left out.", "A reflectance is a flat surface's at normal incidence, and the colour is that of its mirror reflection in daylight. They and ε are means over polarisations. The film is free-standing and has that mean ε, and the sunlight is AM1.5G. The sphere is far smaller than the wavelength, and a value for a range is a mean over photon energy.", "r²SCAN puts the filled d bands of Cu too high, so any transitions from them begin too low, in a true metal by some tenths of an eV.", "The lowest plasmon is taken as the first energy at which ε₁ rises through zero with an ε₂ under 2, or under 5 if that zero is sharp. The strongest peak of energy loss can lie far higher. Over 8 eV ε₁ often grazes zero, so the plasmon can be many eV wide, and another zero could have counted. Its energy hasn't been tested against measurement."], "values": {"unscreened_plasma_energy_of_free_electrons_eV": 3.52, "least_unscreened_plasma_energy_over_polarisations_eV": 2.82, "polarisation_of_plasmon_and_onset": "along c", "lowest_plasmon_eV": 16.75, "interband_onset_eV": null, "reflectance_percent": {"450 nm": 45, "550 nm": 44, "633 nm": 41, "650 nm": 40}, "permittivity_at_633_nm": {"ε1": 8.4, "ε2": 13}, "interband_ε2": {"0.5 eV": 35, "0.75 eV": 13, "1 eV": 8.8, "1.25 eV": 11, "1.5 eV": 14, "2 eV": 13, "3 eV": 14, "5 eV": 6.9}, "colour_CIELAB": {"L*": 72, "a*": 0, "b*": -1, "C*": 1}, "sunlight_absorbed_by_an_opaque_piece_percent": 53, "daylight_through_a_10_nm_film_percent": 30, "width_of_hyperbolic_range_eV": 0.0, "absorption_of_a_small_sphere_in_water_um2_per_um3": {"400 to 700 nm": 13, "700 to 1350 nm": 8.1}, "mean_interband_ε2_from_800_to_2500_nm": 14}, "structure": {"cell": {"a": 10.027, "c": 3.766}, "sites": [["Ca", "2a", 0, 0, 0], ["Cu", "8h", 0.0183, 0.3659, 0], ["Cu", "8h", 0.2255, 0.6655, 0], ["P", "8h", 0.2428, 0.4295, 0]], "relaxed_in": "r²SCAN", "starting_structure": "a guess, made by putting other elements into another crystal's structure, and relaxing or resizing it with learned potentials"}, "ground_state": {"method": "r²SCAN", "program": "dft", "energy_above_hull_meV_per_atom": 59, "magnetic_order": "none"}, "notes_on_the_results": {"notes": ["The free electrons' plasma energy is 3.52 eV (2.8 across c and 4.6 along c). The plasmon is given for light polarised along c, where the crystal conducts best. That polarisation's ε₁ first rises through zero at 1.27 eV, but with an ε₂ of 4.9 that is too damped to count as a plasmon. With such a loss a zero counts only if its width is under a fifth of its energy, and this one's width is 0.33 eV. The lowest zero that is sharp, or has little loss, is the plasmon at 16.75 eV.", "Up to 8 eV, the mean ε₂ of the transitions between bands has a local peak of 15 at 2.2 eV. For light polarised along c, the ε₂ of the transitions between bands is already over 1 at 0.3 eV, the lowest energy that is looked at, so no onset is given. A clear window, in which it stays under 1 just above the plasmon, is looked for only where the plasmon lies under 5 eV.", "At 633 nm, depending on the polarisation, it reflects 44% across c and 35% along c, a contrast of 9 points.", "Between 0.5 and 5 eV, a small sphere of it in water absorbs with its most prominent peak at 1.17 eV, where its cross-section for each volume is 12 μm² per μm³ and ε is −3.3 + 4.7i for the polarisation that absorbs most. By 5 eV that cross-section has risen further, to 65. The sphere's plasmon needs ε₁ near −3.5 and a small ε₂.", "From 5.29 eV to 6.55 eV, ε₁ is negative for one polarisation and positive for another, and that is the widest of several such stretches. But to count as hyperbolic it has to be larger in size than ε₂ in both, and no such range is 0.05 eV wide. Within that stretch it comes nearest at 6.04 eV, where ε is 1.2 + 6.3i across c and −0.69 + 5.9i along c."]}, "run_times": {"this_property": ["r²SCAN single point with independent-particle optics (13 atoms, 324 k-points, 162-point k-mesh for the optics, 156 bands, k·p interpolation between the k-points): 2.4 min on 4 vCPUs (Intel Xeon)."]}}